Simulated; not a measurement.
{"formula": "CsFeAlF6", "space_group": "Pnma", "property": "relaxed structure and formation energy", "method": {"name": "r²SCAN+U (U = 2.5 eV on Fe)", "program": "dft", "known_error": "On oxides and halides with a U in our tests, it missed measured formation enthalpies by 0.03 eV per atom and volumes by 1% on average. Its competing phases and elements may have used any of our builds. Put on one zero, their energies agreed within 0.13 meV per atom in nine of ten, but about one magnetic run in fifty ended in another state."}, "notes": ["A learned potential took the relaxation's first steps, and DFT finished it. No distortion of lower symmetry was looked for, except any that an order of spins or orbitals brings, so the crystal may be unstable against one.", "The hull is built from a list of measured and predicted phases of these elements, in the same method. Most of those were relaxed by a learned potential and then loosely by DFT, which in a few left the potential's cell as it was.", "The energies of the metals with a U, and of O₂, F₂ and Cl₂, each have a shift that is fitted to measured formation enthalpies.", "In our tests on fluorides of Cr and Co, the method favoured the metal's higher valence by about 0.2 eV per metal atom, which bears on the energy above the hull.", "A label such as F1 counts that element's sites, in the structure's order.", "The formation energy is relative to bcc Cs, Fe's fitted energy, fcc Al and F₂'s fitted energy.", "Our list of phases has no other structure of this formula, so none was compared.", "In our tests on five chlorides and bromides, the gap in r²SCAN with a U was up to 1.5 eV too narrow. We have tested no fluoride, whose gap may be several eV too narrow.", "r²SCAN+U can choose the wrong magnetic order, or give one to a crystal that really has none."], "caution": "Some of these results are doubtful; see the notes after them.", "values": {"formation_energy_eV_per_atom": -3.328, "energy_above_hull_meV_per_atom": 0, "band_gap_eV": 3.73, "gap_is_direct": true, "least_direct_gap_eV": 3.73, "density_g_per_cm3": 4.17, "volume_Å3_per_atom": 14.59, "magnetic_order": "antiferromagnetic", "kind_of_order_is_decided_in_this_method": true, "net_moment_μB_per_formula_unit": 0.0, "dimensions_of_bonding": 3, "is_polar": false, "nearest_neighbours_Å": {"Al–F": 1.79, "Fe–F": 1.99, "Cs–F": 3.06}, "neighbours": {"Cs": "15 F at 3.06 to 3.70 Å [1 more F at 3.82 Å]", "Fe": "6 F at 1.99 to 2.12 Å [FeF₆ octahedron, angles 85 to 101°]", "Al": "6 F (2 at 1.79, 2 at 1.80 and 2 at 1.83 Å) [AlF₆ octahedron]", "F1": "2 Al at 1.83 Å (154° apart) and 1 Cs at 3.39 Å", "F2": "2 Fe at 1.99 and 2.02 Å (129° apart) and 3 Cs (1 at 3.06 and 2 at 3.59 Å)", "F3 and F4": "1 Al at 1.79 to 1.80 Å, 1 Fe at 2.11 to 2.12 Å (Al–F–Fe 133 to 134°) and 2 Cs at 3.11 to 3.45 Å"}, "shortest_distances_of_other_pairs_Å": {"Al–Al": 3.57, "Fe–Al": 3.6, "Fe–Fe": 3.61}, "lowest_mixture_of_other_formulas": [{"formula": "CsAlF4", "space_group": "P-62m", "share_of_atoms": 0.667, "formation_energy_eV_per_atom": -3.667, "structure_is_from": "the Materials Project"}, {"formula": "FeF2", "space_group": "P4_2/mnm", "share_of_atoms": 0.333, "formation_energy_eV_per_atom": -2.537, "structure_is_from": "the Materials Project"}], "energy_above_that_mixture_meV_per_atom": -38}, "structure": {"cell": {"a": 7.21, "b": 7.147, "c": 10.196}, "sites": [["Cs", "4c", 0.0168, 0.25, 0.367], ["Fe", "4c", 0.2288, 0.25, 0.7402], ["Al", "4a", 0, 0, 0], ["F", "4c", 0.0278, 0.25, 0.0348], ["F", "4c", 0.4701, 0.25, 0.8351], ["F", "8d", 0.1455, 0.0202, 0.8581], ["F", "8d", 0.2013, 0.5451, 0.0992]], "relaxed_in": "r²SCAN+U (U = 2.5 eV on Fe)", "before_relaxation": {"source": "a guess, made by putting other elements into another crystal's structure, and relaxing or resizing it with learned potentials", "space_group": "Pnma", "cell": {"a": 7.248, "b": 7.138, "c": 10.187}, "sites": [["Cs", "4c", 0.0154, 0.25, 0.37], ["Fe", "4c", 0.2356, 0.25, 0.7423], ["Al", "4a", 0, 0, 0], ["F", "4c", 0.013, 0.25, 0.0387], ["F", "4c", 0.4793, 0.25, 0.8331], ["F", "8d", 0.1556, 0.0283, 0.865], ["F", "8d", 0.1937, 0.5393, 0.1069]]}}, "notes_on_the_results": {"notes": ["Through its 6 F, Fe shares corners with 2 Fe (Fe–F–Fe 129°) and 4 Al. Through its 6 F, Al shares corners with 4 Fe and 2 Al (Al–F–Al 154°). That count leaves out Cs.", "The relaxed crystal is itself among the listed phases, one built by analogy with a form of CsZnAlF₆.", "Occupations of the d shells' natural orbitals, out of 1 for each spin, with U = 2.5 eV on Fe: Fe, majority 1.00 × 4, 0.99 and minority 0.99, 0.09, 0.06, 0.03 × 2.", "The electrons with a U may settle in several states, and this is the lowest that a search found in this cell.", "The band gap is direct, at the zone-boundary point k = (0.5, 0, 0). The valence bands are as high at the zone-boundary point k = (0, 0, 0.5), to within 0.01 eV. The conduction bands are as low at the zone-boundary point k = (0.5, 0, 0.5), to within 0.01 eV. Here k is in the reciprocal axes of the conventional cell."]}, "run_times": {"relaxation_and_ground_state": ["The learned potential PET-OMat, first guess at the structure, which DFT may not use (36 atoms): 10 s on 4 vCPUs (Intel Xeon).", "r²SCAN+U single point, 16 runs (spin-polarised): from 11 s (36 atoms, 18 k-points, light settings) to 73 s (36 atoms, 90 k-points) on 16 vCPUs (Intel Xeon), summing to 8.2 min.", "r²SCAN+U single point, 7 runs (36 atoms, light settings): from 25 s (18 k-points) to 84 s (18 k-points, spin-polarised) on 4 vCPUs (Intel Xeon), summing to 6.8 min.", "r²SCAN+U search for the lowest filling of the orbitals, 2 runs (36 atoms, 4 k-points, spin-polarised, light settings): 57 s to 9.4 min each on 4 vCPUs (Intel Xeon).", "r²SCAN+U relaxation (36 atoms, 24 k-points, spin-polarised, 6 steps): 26 s on 16 vCPUs (AMD EPYC).", "r²SCAN+U single point with band energies, 2 runs (36 atoms, 90 k-points, spin-polarised): 60 s (bands at 36 k-points) and 64 s (bands at 56 k-points) on 16 vCPUs (Intel Xeon).", "Together these used 4.0 vCPU-hours."]}}